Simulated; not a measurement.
{"formula": "Y4AsTeSe2", "space_group": "P2/m", "property": "electric field gradients and quadrupole couplings", "method": {"name": "r²SCAN+rVV10", "program": "dft", "known_error": "In our tests on 74 crystals, 83 quadrupole couplings of various elements lay typically 10% from the measured ones, and within 25% four times in five, though small ones can be far off."}, "notes": ["The gradients are for atoms at rest. Vzz is the tensor's principal value of largest size. A coupling is the size of eQVzz/h, for the isotope's tabulated quadrupole moment Q (Stone, IAEA, INDC(NDS)-0833, 2021). A site's number counts its element's sites in the structure's order.", "Spin–orbit coupling is left out, which can move the gradients at and beside Te. In our tests it moved some heavy elements' by next to nothing, and Bi's in Bi₂Se₃ by over half."], "caution": "Some of these results are doubtful; see the notes after them.", "structure": {"cell": {"a": 7.128, "b": 4.13, "c": 7.26, "beta": 109.28}, "sites": [["Y", "2m", 0.263, 0, 0.7767], ["Y", "2n", 0.2474, 0.5, 0.2296], ["As", "1a", 0, 0, 0], ["Te", "1f", 0, 0.5, 0.5], ["Se", "1e", 0.5, 0.5, 0], ["Se", "1g", 0.5, 0, 0.5]], "relaxed_in": "r²SCAN+rVV10", "starting_structure": "a calculated one from the Alexandria database"}, "values": {"sites": {"Y1": {"Vzz_1e21_V_per_m2": -0.85, "asymmetry": 0.4}, "Y2": {"Vzz_1e21_V_per_m2": 0.93, "asymmetry": 0.91}, "As": {"Vzz_1e21_V_per_m2": -0.59, "asymmetry": 0.41, "Vzz_axis": "along b", "isotope": "75As", "quadrupole_coupling_size_MHz": 4.46, "highest_NQR_line_MHz": 2.29}, "Te": {"Vzz_1e21_V_per_m2": 2.44, "asymmetry": 0.09}, "Se1": {"Vzz_1e21_V_per_m2": -1.29, "asymmetry": 0.41}, "Se2": {"Vzz_1e21_V_per_m2": 2.04, "asymmetry": 1.0}}}, "ground_state": {"method": "r²SCAN+rVV10", "program": "dft", "energy_above_hull_meV_per_atom": 36, "magnetic_order": "none"}, "notes_on_the_results": {"notes": ["At As, a coarser mesh of k-points changes the gradient by 6%.", "By Löwdin's projections, As's p orbital along the axis of Vzz holds 1.35 electrons, and the two across it 1.35 each on average. These counts move charge from anions to cations, so they compare only between sites with like neighbours, and to about 0.03 electron. In our tests an imbalance of under 0.2 electron followed the gradient poorly.", "At Y1, Y2, Te, Se1 and Se2, a coarser mesh of k-points may change the gradient by up to a quarter, or by 0.04 × 10²¹ V/m² where it is small.", "Where the asymmetry is near 1, Vzz's sign and axis say little."]}, "run_times": {"this_property": ["r²SCAN+rVV10 single point with electric field gradients, 2 runs (8 atoms): 22 s (972 k-points) and 40 s (1,920 k-points) on 16 vCPUs (AMD EPYC).", "r²SCAN+rVV10 single point (8 atoms, 420 k-points): 9 s on 16 vCPUs (AMD EPYC).", "Together these used 19 vCPU-minutes."]}}